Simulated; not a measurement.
{"formula": "Ta3GeB2", "space_group": "P6_3/mmc", "property": "plasma frequency and Fermi velocity", "method": {"name": "r²SCAN", "program": "The DFT code and BoltzTraP2 26.3.1", "known_error": "In our tests on 28 metals, its plasma frequencies missed the measured ones by 13% in the median and were mostly too high, most of all in the magnets Fe and FeSn, at 1.7 and 2.6 times the measured."}, "notes": ["BoltzTraP2 interpolated the bands from 320 irreducible k-points. The sums over the Fermi surface are at 300 K, without spin–orbit coupling. The plasma frequency is Drude's, unscreened. All electrons are taken to have one mean free path λ, which isn't calculated. Correlations that make electrons heavier are left out."], "values": {"plasma_frequency_eV": 4.8, "rms_fermi_velocity_1e5_m_per_s": 5.59, "resistivity_times_mean_free_path_1e-16_ohm_m2": 14.2, "lowest_plasma_frequency_eV": 4.18, "highest_plasma_frequency_eV": 5.85, "resistivity_times_mean_free_path_along_best_axis_1e-16_ohm_m2": 10.6, "resistivity_times_mean_free_path_along_worst_axis_1e-16_ohm_m2": 17.0}, "structure": {"cell": {"a": 3.268, "c": 17.914}, "sites": [["Ta", "2a", 0, 0, 0], ["Ta", "4f", "1/3", "2/3", 0.141], ["Ge", "2b", 0, 0, 0.25], ["B", "4f", "1/3", "2/3", 0.5743]], "relaxed_in": "r²SCAN", "starting_structure": "a calculated one from the Open Quantum Materials Database"}, "ground_state": {"method": "r²SCAN", "program": "dft", "energy_above_hull_meV_per_atom": 91, "magnetic_order": "none"}, "notes_on_the_results": {"notes": ["The plasma frequency is 4.18 eV in the ab plane and 5.85 along c, with a root mean square of 4.80. On their own k-mesh, these sums have 0.39 states per eV and atom at the Fermi level.", "The resistivity times λ is 17.0 × 10⁻¹⁶ Ω m² in the ab plane and 10.6 along c, with a harmonic mean of 14.2."]}, "run_times": {"this_property": ["r²SCAN single point with band energies (12 atoms, 432 k-points, bands at 48 k-points): 14 s on 4 vCPUs (AMD EPYC).", "r²SCAN single point with band energies, 4 runs (12 atoms, 432 k-points): from 7 s to 15 s (both of those: bands at 320 k-points) on 16 vCPUs, summing to 49 s.", "BoltzTraP2, band interpolation and Boltzmann transport, 3 runs (12 atoms, 7 bands): from 10 s (48 irreducible k-points) to 11 s (132 irreducible k-points) on 4 vCPUs (Intel Xeon), summing to 31 s.", "Together these used 16 vCPU-minutes."]}}